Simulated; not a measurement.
{"material": "amorphous La₅₃Ti₃₅Y₁₂ oxide", "family": "amorphous high-κ oxides", "design": {"base": "La", "second": "Ti", "second_percent": 35, "third": "Y", "third_percent": 12, "fourth": null, "fourth_percent": 0, "nitrogen": 0}, "nominal_atomic_percent": {"La": 19.81, "O": 62.62, "Ti": 13.08, "Y": 4.49}, "method": "One cell of this glass, which learned potentials quenched from the melt and DFT then relaxed. One cell's values scatter about the glass's. Springs kept the hot anions from pairing. So fast a quench leaves more disorder than a real glass has, and the composition may really crystallise or unmix. VASP then calculated the cells in r²SCAN+rVV10 at one k-point, without spin. A learned potential proposes how the ions follow a strain or a field, and directions in which it slides are pinned. That can leave one cell's modulus a fifth too high. The moduli are Voigt's averages, an upper bound. Neighbours are counted within 1.32 times the cation's usual distance to its three nearest anions, and their means are over the cations. The mean bond length averages each kind of bond's median. The formation energy is from the elements' crystals and molecules, with no correction. The electrons' responses are plain r²SCAN's. The spectrum is of independent electrons on a finer mesh, with the empty bands raised by HSE06's shift. Tauc's line is fitted where α is 30,000 to 200,000 per cm, and no gap is given where it ends well below the cells' lowest transitions. The index is at 633 nm, from ε∞ in a finite field, with that spectrum's dispersion.", "check_against_measurements": {"summary": "Against measurements on dense films and bulk glasses of oxides and oxynitrides, this method's mean error, and its root-mean-square error in a change, were: density 1% low and 5% (45 cases); Young's modulus 18% low and 21% (29 cases); index 1% high and 3% (34 cases); dielectric constant κ 3% low and 37% (76 cases); Tauc gap 13% low and 23% (31 cases, and 1 with no value). Over amorphous materials of all sorts, they were 1% high and 2% for 50 bond lengths, and 1% high and 13% for 53 coordination numbers. No formation energy or thermal conductivity was compared.", "properties": {"density": {"bar": "met", "least_change_taken_as_resolved": "12%"}, "Young's modulus": {"bar": "missed, with an error in a change of 21% (23% among films), against a bar of 11% and 64% for predicting no change", "least_change_taken_as_resolved": "26%"}, "refractive index": {"bar": "missed, with an error in a change of 4.1% among films, against a bar of 3.5% and 19% for predicting no change", "least_change_taken_as_resolved": "7%"}, "dielectric constant κ": {"bar": "missed, with an error in a change of 37% (45% among films), against a bar of 15% and 90% for predicting no change", "least_change_taken_as_resolved": "57%"}, "Tauc gap": {"bar": "missed, with an error in a change of 23%, against a bar of 9% and 39% for predicting no change", "least_change_taken_as_resolved": "26%"}, "mean bond length": {"bar": "missed, with an error in a change of 2.7% among films, against a bar of 2% and 22% for predicting no change", "least_change_taken_as_resolved": "4%"}, "mean coordination number": {"bar": "missed, with an error in a change of 13% (15% among films), against a bar of 10% and 69% for predicting no change", "least_change_taken_as_resolved": "17%"}}}, "known_limit": "In the comparison with measurements, five of nine films with much La or Zr had a calculated κ of 1.6 to 1.8 times the measured one, though two of LaLuO₃ had a third too little. So a rise in κ that comes from adding either may not be real.", "atoms_in_the_cell": {"La": 20, "O": 62, "Ti": 13, "Y": 4}, "density_g_per_cm3": 5.392, "youngs_modulus_gpa": 81.157, "mean_coordination": 6.297, "mean_bond_length_angstrom": 2.293, "formation_energy_ev_per_atom": -3.65, "static_dielectric_constant": 23.945, "refractive_index": 2.103, "tauc_gap_ev": 4.728, "bulk_modulus_gpa": 91.452, "shear_modulus_gpa": 30.012, "electronic_dielectric_constant": 4.26, "hse06_gap_between_levels_at_gamma_ev": 4.829, "failures": [], "structure_from_the_learned_potential": {"cubic_cell_side_angstrom": 11.373, "positions_angstrom": {"La": [[11.24, 10.695, 5.685], [5.589, 10.114, 4.794], [5.203, 6.241, 7.099], [0.372, 5.986, 1.771], [3.956, 7.622, 10.694], [0.169, 2.427, 3.079], [8.469, 4.923, 3.694], [2.181, 0.224, 9.363], [10.39, 8.388, 9.587], [3.806, 7.023, 3.418], [2.508, 10.653, 2.672], [0.245, 2.736, 7.053], [0.01, 7.094, 5.396], [2.824, 3.092, 1.031], [8.184, 0.593, 8.46], [1.392, 5.721, 8.721], [8.812, 5.14, 7.67], [5.554, 2.175, 3.261], [6.921, 8.576, 1.901], [5.175, 0.042, 0.178]], "O": [[4.016, 5.116, 5.15], [3.586, 2.009, 10.37], [10.959, 8.111, 0.765], [9.884, 1.024, 6.812], [7.906, 2.447, 3.734], [6.02, 11.065, 9.328], [0.667, 3.767, 0.987], [5.874, 9.166, 11.321], [0.356, 10.319, 10.424], [4.496, 9.21, 2.95], [8.813, 9.911, 8.998], [0.379, 9.254, 3.891], [1.067, 4.981, 6.311], [3.075, 4.804, 10.503], [4.051, 1.136, 1.914], [1.452, 7.735, 10.239], [9.063, 6.315, 5.518], [7.673, 6.372, 1.586], [1.727, 6.111, 3.959], [1.741, 0.588, 4.512], [9.593, 8.996, 5.892], [6.967, 1.55, 0.621], [4.649, 1.39, 5.168], [10.205, 7.251, 3.135], [1.448, 1.16, 1.448], [1.416, 0.606, 7.2], [6.518, 11.255, 2.89], [9.583, 3.464, 5.779], [2.88, 10.115, 0.102], [7.285, 1.475, 6.383], [4.097, 1.07, 7.761], [1.249, 8.846, 6.589], [0.487, 1.551, 10.293], [5.937, 4.574, 2.952], [7.853, 4.932, 9.834], [4.144, 4.186, 8.092], [4.086, 7.986, 5.607], [5.027, 6.614, 1.292], [10.292, 5.564, 11.144], [5.41, 3.922, 0.118], [3.044, 7.118, 7.893], [6.985, 8.129, 4.446], [9.899, 0.844, 4.15], [6.103, 2.728, 9.261], [8.719, 2.284, 9.987], [7.547, 7.342, 7.455], [6.272, 9.868, 7.06], [3.654, 10.478, 6.164], [3.664, 9.637, 8.613], [7.967, 4.107, 0.823], [8.356, 7.606, 10.588], [0.443, 10.267, 1.575], [10.761, 6.75, 7.968], [6.764, 4.504, 6.624], [10.157, 1.411, 1.079], [10.52, 4.44, 3.149], [5.492, 7.081, 9.272], [11.04, 3.966, 8.799], [2.453, 2.794, 6.028], [8.981, 9.847, 2.219], [2.3, 3.508, 3.374], [2.203, 7.889, 1.56]], "Ti": [[4.351, 3.606, 9.795], [8.192, 7.904, 5.836], [7.232, 2.992, 10.805], [0.148, 0.411, 0.388], [1.316, 8.935, 0.284], [2.906, 0.992, 5.941], [2.991, 8.695, 6.925], [6.158, 5.171, 1.326], [10.561, 8.929, 2.464], [8.538, 5.885, 11.22], [4.901, 10.775, 7.88], [8.802, 1.877, 5.392], [2.377, 4.502, 4.973]], "Y": [[8.457, 0.669, 2.334], [5.5, 2.762, 6.969], [10.52, 3.282, 10.827], [6.928, 8.737, 9.266]]}}, "structure_relaxed_by_dft": {"cubic_cell_side_angstrom": 11.35, "positions_angstrom": {"La": [[11.225, 10.687, 5.678], [5.574, 10.107, 4.769], [5.199, 6.237, 7.072], [0.383, 5.968, 1.8], [3.949, 7.544, 10.688], [0.176, 2.418, 3.061], [8.431, 4.895, 3.74], [2.194, 0.206, 9.349], [10.357, 8.361, 9.624], [3.812, 7.016, 3.41], [2.495, 10.627, 2.662], [0.231, 2.73, 7.049], [0.003, 7.095, 5.398], [2.814, 3.1, 0.982], [8.155, 0.573, 8.447], [1.384, 5.717, 8.697], [8.816, 5.155, 7.675], [5.541, 2.172, 3.218], [6.962, 8.533, 1.896], [5.181, 11.334, 0.236]], "O": [[4.001, 5.11, 5.156], [3.545, 2.034, 10.298], [10.957, 8.086, 0.77], [9.858, 1.013, 6.814], [7.878, 2.431, 3.741], [5.992, 11.033, 9.325], [0.66, 3.77, 0.962], [5.869, 9.11, 11.317], [0.372, 10.278, 10.374], [4.453, 9.213, 2.941], [8.773, 9.889, 9.039], [0.393, 9.256, 3.873], [1.049, 4.99, 6.301], [3.097, 4.838, 10.484], [4.027, 1.131, 1.901], [1.455, 7.696, 10.216], [9.035, 6.333, 5.519], [7.673, 6.325, 1.645], [1.723, 6.146, 3.97], [1.72, 0.591, 4.493], [9.561, 9.006, 5.896], [6.967, 1.534, 0.614], [4.623, 1.412, 5.128], [10.178, 7.251, 3.138], [1.445, 1.161, 1.411], [1.424, 0.604, 7.185], [6.505, 11.19, 2.816], [9.556, 3.452, 5.786], [2.89, 10.084, 0.081], [7.254, 1.445, 6.371], [4.101, 1.077, 7.712], [1.245, 8.839, 6.582], [0.477, 1.55, 10.241], [5.917, 4.555, 2.993], [7.842, 4.9, 9.838], [4.128, 4.181, 8.05], [4.114, 7.984, 5.608], [5.026, 6.573, 1.317], [10.28, 5.564, 11.126], [5.385, 3.888, 0.155], [3.045, 7.109, 7.878], [6.957, 8.115, 4.437], [9.885, 0.846, 4.152], [6.091, 2.743, 9.225], [8.695, 2.267, 9.959], [7.538, 7.336, 7.464], [6.296, 9.865, 7.031], [3.64, 10.472, 6.124], [3.674, 9.613, 8.576], [7.94, 4.085, 0.835], [8.315, 7.582, 10.631], [0.453, 10.242, 1.543], [10.719, 6.751, 7.973], [6.765, 4.507, 6.582], [10.142, 1.41, 1.07], [10.485, 4.415, 3.146], [5.49, 7.034, 9.252], [10.999, 3.979, 8.776], [2.396, 2.794, 5.962], [8.981, 9.837, 2.196], [2.292, 3.583, 3.316], [2.219, 7.833, 1.544]], "Ti": [[4.355, 3.614, 9.754], [8.158, 7.916, 5.841], [7.213, 2.977, 10.775], [0.149, 0.411, 0.36], [1.34, 8.902, 0.276], [2.887, 0.994, 5.915], [2.992, 8.685, 6.914], [6.155, 5.131, 1.355], [10.557, 8.92, 2.459], [8.524, 5.853, 11.229], [4.913, 10.767, 7.849], [8.782, 1.859, 5.401], [2.354, 4.518, 4.957]], "Y": [[8.443, 0.668, 2.321], [5.489, 2.774, 6.917], [10.492, 3.277, 10.797], [6.904, 8.709, 9.275]]}}, "run_times": ["melt and quench on the learned potential PET-MAD-S 1.6, 6 runs (99 atoms): 4,592 to 5,140 s each on 4 vCPUs (Intel Xeon).", "r²SCAN+rVV10 relaxation in VASP, 6 runs (99 atoms): 460 to 2,307 s each on 16 vCPUs (AMD EPYC, Intel Xeon).", "r²SCAN response to a field in VASP, 4 runs (99 atoms): 2,383 to 6,697 s each on 16 vCPUs (AMD EPYC).", "r²SCAN+rVV10 force constants in VASP, 4 runs (99 atoms): 926 to 1,180 s each on 16 vCPUs (AMD EPYC, Intel Xeon).", "r²SCAN+rVV10 elastic constants in VASP, 5 runs (99 atoms): 1,305 to 2,932 s each on 16 vCPUs (AMD EPYC, Intel Xeon).", "HSE06 levels in VASP, 4 runs (99 atoms): 371 to 785 s each on 16 vCPUs (AMD EPYC, Intel Xeon).", "r²SCAN optical spectrum in VASP, 4 runs (99 atoms): 846 to 1,480 s each on 16 vCPUs (AMD EPYC, Intel Xeon).", "r²SCAN+rVV10 elastic constants in VASP, with no result: 1,513 s on 16 vCPUs (AMD EPYC)."]}